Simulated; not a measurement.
{"formula": "Th2SbON", "space_group": "I-4m2", "property": "band gap under pressure", "method": {"name": "r²SCAN, from cells of slightly less and more volume with the shape and atoms relaxed, at 0 K", "program": "dft", "known_error": "In our tests of r²SCAN on nine mostly stiff crystals without moments, the gap's dE/d ln V was on average 1.0 eV from the measured one and its dE/dP 7 meV per GPa, though a soft crystal's error per GPa can be many times that."}, "notes": ["The slopes leave out spin–orbit coupling, which can change them.", "The remaining notes are on the crystal's structure and ground state.", "With spin–orbit coupling a gap in r²SCAN is usually too narrow, so it needn't be nearer the real one than the gap without."], "caution": "Some of these results are doubtful; see the notes after them.", "structure": {"cell": {"a": 4.051, "c": 12.916}, "sites": [["Th", "4e", 0, 0, 0.3449], ["Sb", "2a", 0, 0, 0], ["O", "2c", 0, 0.5, 0.25], ["N", "2d", 0, 0.5, 0.75]], "relaxed_in": "r²SCAN", "starting_structure": "a calculated one from the Alexandria database"}, "values": {"gap_slope_with_pressure_meV_per_GPa": -2.5, "gap_slope_with_log_volume_eV": 0.26, "least_direct_gap_slope_with_log_volume_eV": 0.37, "hydrostatic_bulk_modulus_GPa": 103}, "ground_state": {"method": "r²SCAN", "program": "dft", "energy_above_hull_meV_per_atom": 8, "band_gap_eV": 0.79, "band_gap_with_spin_orbit_eV": 0.54, "magnetic_order": "none"}, "notes_on_the_results": {"notes": ["With 2% less and more volume (steps of 0.02 in ln V), and the shape and atoms relaxed, the pressure changes by +2.15 and −1.98 GPa, which is a bulk modulus of 103 GPa. Each 1% of volume changes a by 0.29% and c by 0.43%.", "The r²SCAN gap changes by −8 meV when squeezed and by +2 meV when stretched, so dE/d ln V is 0.26 eV and dE/dP is −2.5 meV per GPa. The two sides differ, so that slope is rough.", "The least direct gap changes by −8 meV when squeezed and by +7 meV when stretched, so its dE/d ln V is 0.37 eV and its dE/dP is −3.6 meV per GPa.", "A slope of under 1 eV in the volume is within the method's error, so even its sign is unsure.", "The remaining notes are on the crystal's structure and ground state.", "The crystal lies 8 meV per atom above another structure of this formula, one from our own calculations in space group Cmme.", "Without spin–orbit coupling, a narrow gap in r²SCAN of a compound of Sb, Te, Hg or Tl can be too wide as well as too narrow."]}, "run_times": {"this_property": ["r²SCAN relaxation in a fixed cell, 5 runs (5 atoms, 400 k-points): from 20 s (1 step) to 38 s (3 steps) on 4 vCPUs (Intel Xeon), summing to 2.6 min.", "r²SCAN single point with band energies, 3 runs (5 atoms, 243 k-points): from 17 s (bands at 40 k-points) to 17 s (bands at 41 k-points) on 4 vCPUs (Intel Xeon), summing to 51 s.", "Together these used 14 vCPU-minutes."]}}